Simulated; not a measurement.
{"formula": "W3Se2S4", "space_group": "P-6m2", "property": "effective masses", "method": {"name": "r²SCAN+rVV10 without spin–orbit coupling or phonons, as the bare bands' conductivity masses, averaged over each edge's carriers at 300 K", "program": "The DFT code and BoltzTraP2 26.3.1", "known_error": "In our tests against HSE06 with spin–orbit coupling, r²SCAN's mean masses were 8% off for the electrons of 12 semiconductors and 13% off for the holes of nine, which were mostly too light."}, "notes": ["A carrier's mass is the harmonic mean over directions.", "The distance to the next band is the least at one k-point, among the states within 0.1 eV of the edge.", "Spin–orbit coupling on its heavy atoms can change the masses markedly.", "Values are capped at 50 mₑ. A heavier mass is only rough, and the interpolation's noise can make it far too light.", "The remaining notes are on the crystal's structure and ground state.", "With spin–orbit coupling a gap in r²SCAN+rVV10 is usually too narrow, so it needn't be nearer the real one than the gap without."], "caution": "Some of these results are doubtful; see the notes after them.", "structure": {"cell": {"a": 3.21, "c": 19.665}, "sites": [["W", "1a", 0, 0, 0], ["W", "2h", "1/3", "2/3", 0.3271], ["Se", "2h", "1/3", "2/3", 0.0864], ["S", "2g", 0, 0, 0.2483], ["S", "2g", 0, 0, 0.4058]], "relaxed_in": "r²SCAN+rVV10", "starting_structure": "a calculated one from the Alexandria database"}, "values": {"electron_mass_mₑ": 0.45, "electron_masses_by_direction_mₑ": {"in the ab plane": 0.3, "along c": "over 50"}, "electron_density_of_states_mass_mₑ": 1.8, "effective_density_of_conduction_states_at_300_K_per_cm3": 6.3e+19, "conduction_bottom_at": "K", "distance_to_the_next_conduction_band_eV": 0.0, "hole_mass_mₑ": 0.84, "hole_masses_by_direction_mₑ": {"in the ab plane": 0.68, "along c": 1.6}, "hole_density_of_states_mass_mₑ": 1.1, "effective_density_of_valence_states_at_300_K_per_cm3": 3e+19, "valence_top_at": "A", "distance_to_the_next_valence_band_eV": 0.09}, "ground_state": {"method": "r²SCAN+rVV10", "program": "dft", "energy_above_hull_meV_per_atom": 20, "magnetic_order": "none"}, "notes_on_the_results": {"notes": ["Electrons, whose edge lies at K: 0.30 mₑ in the ab plane and over 330 along c, with a harmonic mean of 0.45. Their density-of-states mass, with all bands and valleys, is 1.84 mₑ. Two bands meet at the edge, to within 5 meV.", "HSE06 puts the conduction bottom at H, so the electrons' masses may differ from these.", "HSE06 puts the valence top at H, so the holes' masses may differ from these.", "With spin–orbit coupling the conduction bottom is at H, so the electrons' masses may differ from these.", "With spin–orbit coupling the valence top is at H, so the holes' masses may differ from these.", "The remaining notes are on the crystal's structure and ground state.", "At its size, the gap in r²SCAN+rVV10 is typically 20 to 40% too narrow, by our tests, and can be under half the real one."]}, "run_times": {"this_property": ["r²SCAN+rVV10 single point with band energies, 4 runs (9 atoms, 98 k-points): from 9 s (bands at 5 k-points) to 21 s (bands at 74 k-points) on 4 vCPUs (AMD EPYC), summing to 57 s.", "r²SCAN+rVV10 single point with band energies, 3 runs (9 atoms, 98 k-points): from 13 s (bands at 121 k-points) to 18 s (bands at 320 k-points) on 16 vCPUs (AMD EPYC), summing to 45 s.", "BoltzTraP2, band interpolation and Boltzmann transport (9 atoms, 4 bands, 210 irreducible k-points): 32 s on 4 vCPUs (Intel Xeon).", "Together these used 18 vCPU-minutes."]}}